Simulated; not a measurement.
{"formula": "Y4NiPt3", "space_group": "Pmm2", "property": "optical response and colour of a metal", "method": {"name": "r²SCAN", "program": "dft", "known_error": "In our tests on 21 metals, its reflectance near 633 nm missed the measured one by 4 percentage points in the median, but by 19 to 28 in copper, TiN and AuAl₂, and in an earlier test by 38 in VN."}, "notes": ["The spectrum is that of independent particles, without local fields or spin–orbit coupling. The free electrons' damping isn't calculated, but taken as 0.1 eV. The transitions between bands are smeared by 0.1 eV, and their lifetimes, which would smooth peaks and dips, are left out.", "A reflectance is a flat surface's at normal incidence, and the colour is that of its mirror reflection in daylight. They and ε are means over polarisations. The film is free-standing and has that mean ε, and the sunlight is AM1.5G. The sphere is far smaller than the wavelength, and a value for a range is a mean over photon energy. The dip is the lowest clear local minimum from 390 to 750 nm, and its place is only rough.", "The lowest plasmon is taken as the first energy at which ε₁ rises through zero with an ε₂ under 2, or under 5 if that zero is sharp. The strongest peak of energy loss can lie far higher. Over 8 eV ε₁ often grazes zero, so the plasmon can be many eV wide, and another zero could have counted. Its energy hasn't been tested against measurement."], "caution": "The crystal's structure or ground state is in some doubt; see the notes after the results.", "structure": {"cell": {"a": 3.805, "b": 4.367, "c": 10.45}, "sites": [["Y", "1a", 0, 0, 0], ["Y", "1b", 0, 0.5, 0.2835], ["Y", "1c", 0.5, 0, 0.5069], ["Y", "1d", 0.5, 0.5, 0.7805], ["Ni", "1a", 0, 0, 0.7187], ["Pt", "1b", 0, 0.5, 0.5679], ["Pt", "1c", 0.5, 0, 0.2308], ["Pt", "1d", 0.5, 0.5, 0.0544]], "relaxed_in": "r²SCAN", "starting_structure": "a calculated one from the Alexandria database"}, "values": {"unscreened_plasma_energy_of_free_electrons_eV": 4.44, "least_unscreened_plasma_energy_over_polarisations_eV": 3.09, "polarisation_of_plasmon_and_onset": "along b", "lowest_plasmon_eV": 12.07, "interband_onset_eV": null, "reflectance_percent": {"450 nm": 52, "550 nm": 46, "633 nm": 49, "650 nm": 51}, "permittivity_at_633_nm": {"ε1": -1.2, "ε2": 14}, "dip_in_reflectance": {"wavelength_nm": 560, "reflectance_percent": 46}, "interband_ε2": {"0.5 eV": 31, "0.75 eV": 33, "1 eV": 23, "1.25 eV": 24, "1.5 eV": 22, "2 eV": 13, "3 eV": 11, "5 eV": 7.2}, "plasmonic_quality_−ε1/ε2_at_633_nm": 0.09, "colour_CIELAB": {"L*": 74, "a*": 2, "b*": -4, "C*": 4}, "sunlight_absorbed_by_an_opaque_piece_percent": 43, "daylight_through_a_10_nm_film_percent": 31, "width_of_hyperbolic_range_eV": 0.0, "absorption_of_a_small_sphere_in_water_um2_per_um3": {"400 to 700 nm": 19, "700 to 1350 nm": 6.3}, "mean_interband_ε2_from_800_to_2500_nm": 27}, "ground_state": {"method": "r²SCAN", "program": "dft", "energy_above_hull_meV_per_atom": 8, "magnetic_order": "none"}, "notes_on_the_results": {"notes": ["The free electrons' plasma energy is 4.44 eV (4.7 along a, 5.3 along b and 3.1 along c). The plasmon is given for light polarised along b, where the crystal conducts best. That polarisation's ε₁ first rises through zero at 1.41 eV, but with an ε₂ of 20 that is too damped to count as a plasmon. The lowest zero that is sharp, or has little loss, is the plasmon at 12.07 eV.", "For light polarised along b, the ε₂ of the transitions between bands is already over 1 at 0.3 eV, the lowest energy that is looked at, so no onset is given. A clear window, in which it stays under 1 just above the plasmon, is looked for only where the plasmon lies under 5 eV.", "At 633 nm, depending on the polarisation, it reflects 48% along a, 51% along b and 49% along c, a contrast of 3 points.", "The absorption of a small sphere of it in water has no strong, clear peak between 0.5 and 5 eV, but rises to 67 μm² per μm³ by 5 eV. The sphere's plasmon needs ε₁ near −3.5 and a small ε₂.", "From 0.53 eV to 1.23 eV, ε₁ is negative for one polarisation and positive for another, and that is the widest of several such stretches. But to count as hyperbolic it has to be larger in size than ε₂ in both, and no such range is 0.05 eV wide. Within that stretch it comes nearest at 0.68 eV, where ε is −39 + 49i along a, −44 + 28i along b and 13 + 43i along c.", "The remaining notes are on the crystal's structure and ground state.", "Another structure of this formula, one from OQMD in space group Pm, lies 7 meV per atom below the crystal."]}, "run_times": {"this_property": ["r²SCAN single point with independent-particle optics (8 atoms, 336 k-points, 168-point k-mesh for the optics, 152 bands, k·p interpolation between the k-points): 1.9 min on 4 vCPUs (AMD EPYC)."]}}